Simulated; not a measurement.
{"formula": "Y3Cu2Ga", "space_group": "P-3m1", "property": "Bader charges", "method": {"name": "r²SCAN, with Bader's analysis of the density", "program": "our DFT code", "known_error": "In our tests on over 100 crystals, our DFT code's and VASP's mean charges of an element differed by 0.01 e in the median, and by about 0.3 e at most, in perchlorates, where our DFT code's match a calculation with all the electrons."}, "notes": ["Sites are numbered by element in the order of the structure's list, and are given only where an element's atoms differ by 0.05 e or more.", "A Bader charge is not an oxidation state: in a salt it's usually smaller, and in an alloy it also counts how the atoms share the space.", "Our own script averages the atoms' charges, and gives any maximum of the density on a bond between two like atoms of a non-metal or metalloid to those atoms.", "Electrons between the atoms, as in an electride, count as an atom's unless the density has a maximum there."], "structure": {"cell": {"a": 4.961, "c": 12.134}, "sites": [["Y", "2c", 0, 0, 0.2438], ["Y", "2d", "1/3", "2/3", 0.0785], ["Y", "2d", "1/3", "2/3", 0.5842], ["Cu", "1a", 0, 0, 0], ["Cu", "1b", 0, 0, 0.5], ["Cu", "2d", "1/3", "2/3", 0.8327], ["Ga", "2d", "1/3", "2/3", 0.332]], "relaxed_in": "r²SCAN", "starting_structure": "a calculated one from the Alexandria database"}, "values": {"mean_charges_e": {"Y": 1.52, "Cu": -1.42, "Ga": -1.72}, "charges_of_unlike_sites_e": {"Cu1": -1.6, "Cu2": -1.25, "Cu3": -1.41}, "mean_basin_volumes_Å3": {"Y": 16.8, "Cu": 24.8, "Ga": 29.1}}, "ground_state": {"method": "r²SCAN", "program": "our DFT code", "energy_above_hull_meV_per_atom": 42, "magnetic_order": "none"}, "run_times": {"this_property": ["Our DFT code, r²SCAN single point with Bader charges (12 atoms, 400 k-points): 36 s on 4 vCPUs (AMD EPYC)."]}}